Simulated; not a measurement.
{"series": "dissociative adsorption, as the crystal changes (reaction: H₂O(g) → OH* + H*; face: (111); cover of the other sites: H; site: two neighbouring top atoms)", "what_changes": "the crystal", "about": "These values are gathered from the members' own records, and the series may have further members that aren't given here. A pair of members is compared in the methods that have both. The methods disagree on it if two put it in opposite orders, each by more than any stated margin, and it's otherwise too close to tell if one is within that margin. Signs are counted likewise. A percentage is null where the mean size is within the margin. Agreement between methods doesn't show that they're right.", "quantities": [{"quantity": "the barrier from the lowest earlier minimum on the surface to the saddle, in eV", "methods_and_checks": ["Plane-wave PAW DFT on slabs in the DFT code, with no zero-point terms. A learned potential proposed the structures, r²SCAN+rVV10 converged them, and any other method is a single point on those. This sort of step missed our check against measurements. Against 3 measured activation energies of hydrides' and HCl's sticking on Si(001) and Ge(001), with zero-point terms added and the lowest of our mechanisms for each, r²SCAN+rVV10 was off by 0.33 eV on average (98% of their mean size), and too low in each. On the same structures the error was 0.26 eV (77%) in HSE06-D3(BJ), 0.21 eV (62%) in rev-vdW-DF2, 0.19 eV (57%) in RPBE. An apparent activation energy of sticking is only a rough measure of the saddle's energy from the gas. RPBE has no dispersion term, so can put a state that dispersion binds, as it does a large adsorbed molecule, far too high. The methods' agreement is therefore also counted without it."], "members": [{"member": "Si, at two neighbouring top atoms (bare Si and bare Si)", "note": "Its own record lists a doubt.", "r²SCAN+rVV10": 0.04, "HSE06-D3(BJ)": 0.09, "rev-vdW-DF2": 0.04, "RPBE": 0.07}, {"member": "diamond, at two neighbouring top atoms (bare C and bare C)", "note": "Its own record lists a doubt. The program warned of one of its states in rev-vdW-DF2 and RPBE.", "r²SCAN+rVV10": 0.56, "HSE06-D3(BJ)": 0.72, "rev-vdW-DF2": 0.28, "RPBE": 0.39}], "agreement": {"margin": 0.03, "all methods but RPBE": {"on_each_member's_sign": {"agree": 2, "disagree": 0}, "on_each_pair's_order": {"agree": 1, "disagree": 0}}, "all methods": {"on_each_member's_sign": {"agree": 2, "disagree": 0}, "on_each_pair's_order": {"agree": 1, "disagree": 0}}, "HSE06-D3(BJ) against r²SCAN+rVV10": {"on_each_member's_sign": {"agree": 2, "disagree": 0}, "on_each_pair's_order": {"agree": 1, "disagree": 0}, "mean_difference": 0.105, "mean_absolute_difference_as_percent_of_the_mean_size": 35.0, "mean_absolute_difference_in_changes_between_members_as_percent_of_their_mean_size": 21.2}, "rev-vdW-DF2 against r²SCAN+rVV10": {"on_each_member's_sign": {"agree": 2, "disagree": 0}, "on_each_pair's_order": {"agree": 1, "disagree": 0}, "mean_difference": -0.14, "mean_absolute_difference_as_percent_of_the_mean_size": 46.7, "mean_absolute_difference_in_changes_between_members_as_percent_of_their_mean_size": 53.8}, "RPBE against r²SCAN+rVV10": {"on_each_member's_sign": {"agree": 2, "disagree": 0}, "on_each_pair's_order": {"agree": 1, "disagree": 0}, "mean_difference": -0.07, "mean_absolute_difference_as_percent_of_the_mean_size": 33.3, "mean_absolute_difference_in_changes_between_members_as_percent_of_their_mean_size": 38.5}}}, {"quantity": "the largest rise on the whole way from the reactants to the products, any desorption included, in eV", "methods_and_checks": ["Plane-wave PAW DFT on slabs in the DFT code, with no zero-point terms. A learned potential proposed the structures, r²SCAN+rVV10 converged them, and any other method is a single point on those. This sort of step missed our check against measurements. Against 3 measured activation energies of hydrides' and HCl's sticking on Si(001) and Ge(001), with zero-point terms added and the lowest of our mechanisms for each, r²SCAN+rVV10 was off by 0.33 eV on average (98% of their mean size), and too low in each. On the same structures the error was 0.26 eV (77%) in HSE06-D3(BJ), 0.21 eV (62%) in rev-vdW-DF2, 0.19 eV (57%) in RPBE. An apparent activation energy of sticking is only a rough measure of the saddle's energy from the gas. RPBE has no dispersion term, so can put a state that dispersion binds, as it does a large adsorbed molecule, far too high. The methods' agreement is therefore also counted without it."], "members": [{"member": "Si, at two neighbouring top atoms (bare Si and bare Si)", "note": "Its own record lists a doubt.", "r²SCAN+rVV10": 0.04, "HSE06-D3(BJ)": 0.09, "rev-vdW-DF2": 0.04, "RPBE": 0.07}, {"member": "diamond, at two neighbouring top atoms (bare C and bare C)", "note": "Its own record lists a doubt. The program warned of one of its states in rev-vdW-DF2 and RPBE.", "r²SCAN+rVV10": 0.56, "HSE06-D3(BJ)": 0.72, "rev-vdW-DF2": 0.28, "RPBE": 0.39}], "agreement": {"margin": 0.03, "all methods but RPBE": {"on_each_member's_sign": {"agree": 2, "disagree": 0}, "on_each_pair's_order": {"agree": 1, "disagree": 0}}, "all methods": {"on_each_member's_sign": {"agree": 2, "disagree": 0}, "on_each_pair's_order": {"agree": 1, "disagree": 0}}, "HSE06-D3(BJ) against r²SCAN+rVV10": {"on_each_member's_sign": {"agree": 2, "disagree": 0}, "on_each_pair's_order": {"agree": 1, "disagree": 0}, "mean_difference": 0.105, "mean_absolute_difference_as_percent_of_the_mean_size": 35.0, "mean_absolute_difference_in_changes_between_members_as_percent_of_their_mean_size": 21.2}, "rev-vdW-DF2 against r²SCAN+rVV10": {"on_each_member's_sign": {"agree": 2, "disagree": 0}, "on_each_pair's_order": {"agree": 1, "disagree": 0}, "mean_difference": -0.14, "mean_absolute_difference_as_percent_of_the_mean_size": 46.7, "mean_absolute_difference_in_changes_between_members_as_percent_of_their_mean_size": 53.8}, "RPBE against r²SCAN+rVV10": {"on_each_member's_sign": {"agree": 2, "disagree": 0}, "on_each_pair's_order": {"agree": 1, "disagree": 0}, "mean_difference": -0.07, "mean_absolute_difference_as_percent_of_the_mean_size": 33.3, "mean_absolute_difference_in_changes_between_members_as_percent_of_their_mean_size": 38.5}}}, {"quantity": "the saddle's energy from the gas, in eV", "methods_and_checks": ["Plane-wave PAW DFT on slabs in the DFT code, with no zero-point terms. A learned potential proposed the structures, r²SCAN+rVV10 converged them, and any other method is a single point on those. This sort of step missed our check against measurements. Against 3 measured activation energies of hydrides' and HCl's sticking on Si(001) and Ge(001), with zero-point terms added and the lowest of our mechanisms for each, r²SCAN+rVV10 was off by 0.33 eV on average (98% of their mean size), and too low in each. On the same structures the error was 0.26 eV (77%) in HSE06-D3(BJ), 0.21 eV (62%) in rev-vdW-DF2, 0.19 eV (57%) in RPBE. An apparent activation energy of sticking is only a rough measure of the saddle's energy from the gas. RPBE has no dispersion term, so can put a state that dispersion binds, as it does a large adsorbed molecule, far too high. The methods' agreement is therefore also counted without it."], "members": [{"member": "Si, at two neighbouring top atoms (bare Si and bare Si)", "note": "Its own record lists a doubt.", "r²SCAN+rVV10": -0.77, "HSE06-D3(BJ)": -0.68, "rev-vdW-DF2": -0.88, "RPBE": -0.43}, {"member": "diamond, at two neighbouring top atoms (bare C and bare C)", "note": "Its own record lists a doubt.", "r²SCAN+rVV10": 0.22, "HSE06-D3(BJ)": 0.42, "rev-vdW-DF2": -0.06, "RPBE": 0.31}], "agreement": {"margin": 0.03, "all methods but RPBE": {"on_each_member's_sign": {"agree": 1, "disagree": 1}, "on_each_pair's_order": {"agree": 1, "disagree": 0}}, "all methods": {"on_each_member's_sign": {"agree": 1, "disagree": 1}, "on_each_pair's_order": {"agree": 1, "disagree": 0}}, "HSE06-D3(BJ) against r²SCAN+rVV10": {"on_each_member's_sign": {"agree": 2, "disagree": 0}, "on_each_pair's_order": {"agree": 1, "disagree": 0}, "mean_difference": 0.145, "mean_absolute_difference_as_percent_of_the_mean_size": 29.3, "mean_absolute_difference_in_changes_between_members_as_percent_of_their_mean_size": 11.1}, "rev-vdW-DF2 against r²SCAN+rVV10": {"on_each_member's_sign": {"agree": 1, "disagree": 1}, "on_each_pair's_order": {"agree": 1, "disagree": 0}, "mean_difference": -0.195, "mean_absolute_difference_as_percent_of_the_mean_size": 39.4, "mean_absolute_difference_in_changes_between_members_as_percent_of_their_mean_size": 17.2}, "RPBE against r²SCAN+rVV10": {"on_each_member's_sign": {"agree": 2, "disagree": 0}, "on_each_pair's_order": {"agree": 1, "disagree": 0}, "mean_difference": 0.215, "mean_absolute_difference_as_percent_of_the_mean_size": 43.4, "mean_absolute_difference_in_changes_between_members_as_percent_of_their_mean_size": 25.3}}}, {"quantity": "the adsorption energy, in eV", "methods_and_checks": ["Plane-wave PAW DFT on slabs in the DFT code, with no zero-point terms. A learned potential proposed the structures, r²SCAN+rVV10 converged them, and any other method is a single point on those. This sort of step missed our check against measurements. Against 3 measured activation energies of hydrides' and HCl's sticking on Si(001) and Ge(001), with zero-point terms added and the lowest of our mechanisms for each, r²SCAN+rVV10 was off by 0.33 eV on average (98% of their mean size), and too low in each. On the same structures the error was 0.26 eV (77%) in HSE06-D3(BJ), 0.21 eV (62%) in rev-vdW-DF2, 0.19 eV (57%) in RPBE. An apparent activation energy of sticking is only a rough measure of the saddle's energy from the gas. RPBE has no dispersion term, so can put a state that dispersion binds, as it does a large adsorbed molecule, far too high. The methods' agreement is therefore also counted without it."], "members": [{"member": "Si, at two neighbouring top atoms (bare Si and bare Si)", "note": "Its own record lists a doubt.", "r²SCAN+rVV10": -0.8, "HSE06-D3(BJ)": -0.77, "rev-vdW-DF2": -0.92, "RPBE": -0.49}, {"member": "diamond, at two neighbouring top atoms (bare C and bare C)", "note": "Its own record lists a doubt. The program warned of one of its states in rev-vdW-DF2 and RPBE.", "r²SCAN+rVV10": -0.34, "HSE06-D3(BJ)": -0.3, "rev-vdW-DF2": -0.34, "RPBE": -0.08}], "agreement": {"margin": 0.03, "all methods but RPBE": {"on_each_member's_sign": {"agree": 2, "disagree": 0}, "on_each_pair's_order": {"agree": 1, "disagree": 0}}, "all methods": {"on_each_member's_sign": {"agree": 2, "disagree": 0}, "on_each_pair's_order": {"agree": 1, "disagree": 0}}, "HSE06-D3(BJ) against r²SCAN+rVV10": {"on_each_member's_sign": {"agree": 2, "disagree": 0}, "on_each_pair's_order": {"agree": 1, "disagree": 0}, "mean_difference": 0.035, "mean_absolute_difference_as_percent_of_the_mean_size": 6.1, "mean_absolute_difference_in_changes_between_members_as_percent_of_their_mean_size": 2.2}, "rev-vdW-DF2 against r²SCAN+rVV10": {"on_each_member's_sign": {"agree": 2, "disagree": 0}, "on_each_pair's_order": {"agree": 1, "disagree": 0}, "mean_difference": -0.06, "mean_absolute_difference_as_percent_of_the_mean_size": 10.5, "mean_absolute_difference_in_changes_between_members_as_percent_of_their_mean_size": 26.1}, "RPBE against r²SCAN+rVV10": {"on_each_member's_sign": {"agree": 2, "disagree": 0}, "on_each_pair's_order": {"agree": 1, "disagree": 0}, "mean_difference": 0.285, "mean_absolute_difference_as_percent_of_the_mean_size": 50.0, "mean_absolute_difference_in_changes_between_members_as_percent_of_their_mean_size": 10.9}}}, {"quantity": "the reaction energy, in eV", "methods_and_checks": ["Plane-wave PAW DFT on slabs in the DFT code, with no zero-point terms. A learned potential proposed the structures, r²SCAN+rVV10 converged them, and any other method is a single point on those. This sort of step missed our check against measurements. Against 3 measured activation energies of hydrides' and HCl's sticking on Si(001) and Ge(001), with zero-point terms added and the lowest of our mechanisms for each, r²SCAN+rVV10 was off by 0.33 eV on average (98% of their mean size), and too low in each. On the same structures the error was 0.26 eV (77%) in HSE06-D3(BJ), 0.21 eV (62%) in rev-vdW-DF2, 0.19 eV (57%) in RPBE. An apparent activation energy of sticking is only a rough measure of the saddle's energy from the gas. RPBE has no dispersion term, so can put a state that dispersion binds, as it does a large adsorbed molecule, far too high. The methods' agreement is therefore also counted without it."], "members": [{"member": "Si, at two neighbouring top atoms (bare Si and bare Si)", "note": "Its own record lists a doubt.", "r²SCAN+rVV10": -2.92, "HSE06-D3(BJ)": -2.8, "rev-vdW-DF2": -2.87, "RPBE": -2.49}, {"member": "diamond, at two neighbouring top atoms (bare C and bare C)", "note": "Its own record lists a doubt.", "r²SCAN+rVV10": -3.28, "HSE06-D3(BJ)": -3.41, "rev-vdW-DF2": -3.44, "RPBE": -2.7}], "agreement": {"margin": 0.03, "all methods but RPBE": {"on_each_member's_sign": {"agree": 2, "disagree": 0}, "on_each_pair's_order": {"agree": 1, "disagree": 0}}, "all methods": {"on_each_member's_sign": {"agree": 2, "disagree": 0}, "on_each_pair's_order": {"agree": 1, "disagree": 0}}, "HSE06-D3(BJ) against r²SCAN+rVV10": {"on_each_member's_sign": {"agree": 2, "disagree": 0}, "on_each_pair's_order": {"agree": 1, "disagree": 0}, "mean_difference": -0.005, "mean_absolute_difference_as_percent_of_the_mean_size": 4.0, "mean_absolute_difference_in_changes_between_members_as_percent_of_their_mean_size": 69.4}, "rev-vdW-DF2 against r²SCAN+rVV10": {"on_each_member's_sign": {"agree": 2, "disagree": 0}, "on_each_pair's_order": {"agree": 1, "disagree": 0}, "mean_difference": -0.055, "mean_absolute_difference_as_percent_of_the_mean_size": 3.4, "mean_absolute_difference_in_changes_between_members_as_percent_of_their_mean_size": 58.3}, "RPBE against r²SCAN+rVV10": {"on_each_member's_sign": {"agree": 2, "disagree": 0}, "on_each_pair's_order": {"agree": 1, "disagree": 0}, "mean_difference": 0.505, "mean_absolute_difference_as_percent_of_the_mean_size": 16.3, "mean_absolute_difference_in_changes_between_members_as_percent_of_their_mean_size": 41.7}}}]}